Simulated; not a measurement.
{"formula": "Tl4SiS4", "space_group": "Cc", "property": "point defect", "of": {"defect": "Tl vacancy", "site": ["Tl", "4a", 0.0902, 0.2909, 0.4738]}, "method": {"name": "r²SCAN+rVV10 supercell at one k-point, searched from several starting structures in PBEsol, corrected for its size, and set against HSE06's band edges", "program": "VASP 6.6.1, with our DFT code for the band edges and the permittivity, and pydefect 0.10.1 for the correction"}, "notes": ["Charges from +1 to −3 were calculated, in a supercell of 54 atoms whose images lie 11.2 Å apart. There, at one mean-value k-point, away from Γ, VASP relaxed 19 defect structures with PBEsol, and then, with r²SCAN+rVV10, the best at each charge that the defect held. A relaxation stops, often at its first step in the second functional, once it is predicted to gain under 4 meV more in the first or 8 meV in the second, and that gain is counted. One that runs out of steps may have up to 50 meV left. The size correction (after Kumagai and Oba) uses a static permittivity of 20 to 35 by axis. Of three sites it is on the one that is lowest at a charge of −1, by 0.12 and 0.13 eV in PBEsol. Its other charges were started only there, and on another site its levels may differ. Of the four sites that Tl has, only three were calculated.", "The remaining notes are on the crystal's structure and ground state.", "The gap in r²SCAN+rVV10 is typically 20 to 30% too narrow, by our tests.", "With spin–orbit coupling a gap in r²SCAN+rVV10 is usually too narrow, so it needn't be nearer the real one than the gap without."], "caution": "Some of these results are doubtful; see the notes after them.", "structure": {"cell": {"a": 12.526, "b": 11.184, "c": 7.513, "beta": 112.79}, "sites": [["Tl", "4a", 0, -0.0022, 0], ["Tl", "4a", 0.0902, 0.2909, 0.4738], ["Tl", "4a", 0.1625, 0.374, 0.9953], ["Tl", "4a", 0.2967, 0.1133, 0.9042], ["Si", "4a", 0.3731, 0.2102, 0.4487], ["S", "4a", 0.2066, 0.1475, 0.2644], ["S", "4a", 0.3523, 0.3484, 0.6271], ["S", "4a", 0.456, 0.2779, 0.2709], ["S", "4a", 0.4693, 0.0641, 0.6211]], "relaxed_in": "r²SCAN+rVV10", "starting_structure": "a calculated one from the Materials Project"}, "values": {"stable_charges": null, "transition_levels": null, "formation_energy_with_fermi_level_at_valence_band_top_eV": null, "formation_energy_with_fermi_level_in_mid_gap_eV": null}, "ground_state": {"method": "r²SCAN+rVV10", "program": "our DFT code", "energy_above_hull_meV_per_atom": 0, "magnetic_order": "none"}, "notes_on_the_results": {"notes": ["The band edges are HSE06's, by our DFT code, 2.4 eV apart. Aligned by the mean electrostatic potential, HSE06's valence-band top lies 0.21 eV below r²SCAN+rVV10's, and its conduction-band bottom 0.12 eV above r²SCAN+rVV10's, whose gap is 2.11 eV with the supercell's settings. These values leave out spin–orbit coupling, which narrows the ground state's gap by 0.27 eV. Unless it is said below, a deep level stays put while those edges move, so its depth changes by that edge's shift.", "The defect's levels aren't settled, since at a charge of −3 the whole cell rearranged. Started from the same rearrangement, the perfect supercell gains nothing that matters in PBEsol, so the rearrangement is the defect's own, and reaches too far for this cell.", "The study goes on without counting those runs of the defect, so none of the numbers below is settled. That leaves no calculated state at a charge of −3, though one there may be stable. It may lie far lower, so any formation energy below may be far too high, and any charge beyond those that were calculated is a guess. As the Fermi level rises through the gap, the defect's charge goes from 0 to −1. (0/−1) is shallow: no deeper state of its hole was found, and a hydrogen-like model with a calculated band mass of 1 free-electron masses binds it by roughly 0.02 eV.", "At a charge of −1, its 5 nearest S (at first 2.97 to 3.48 Å away) move by up to 0.5 Å outwards and 0.3 Å inwards, and its nearest Tl (at first 3.45 Å away) moves about 0.3 Å inwards.", "Formation energy, not settled: −0.14 eV with the Fermi level in mid-gap (1.06 eV at the valence-band top and −1.36 eV at the conduction-band bottom), under the conditions of growth that favour the defect most, with a chemical potential, counted from the element at 0 K, of −0.74 eV for Tl, in equilibrium with elemental S and solid Tl₂SiS₃ from the Materials Project. Under the conditions that favour it least, it costs 0.74 eV more. Where the energy is below zero, the defect would form until it had moved the Fermi level.", "At a charge of −3 at least one starting structure didn't settle, or rearranged the whole cell, and is left out."], "on_the_method": {"known_error": "This sort of defect wasn't checked systematically, but donors' levels deeper than 0.1 eV were 0.4 eV from measured ones on average, and anion vacancies' 0.6 eV; formation energies were 0.5 eV off for Schottky and Frenkel pairs, nearly all in halides, and a like calculation of neutral oxygen vacancies was 0.8 eV off."}}, "run_times": {"this_property": ["Our DFT code, r²SCAN single point (18 atoms, 24 k-points): 22 s on 4 vCPUs (AMD EPYC).", "Our DFT code, r²SCAN single point (18 atoms, 80 k-points): 15 s on 16 vCPUs (AMD EPYC).", "Our DFT code, r²SCAN single point with band energies, 3 runs (18 atoms, 24 k-points): from 13 s (bands at 27 k-points) to 25 s (bands at 68 k-points) on 16 vCPUs (AMD EPYC), summing to 58 s.", "Our DFT code, HSE06 single point with band energies (18 atoms, 3×3×3 k-mesh, bands at 3 k-points): 2.0 min on 16 vCPUs (AMD EPYC).", "Our DFT code, r²SCAN single point with band energies (18 atoms, 36 k-points, bands at 4 k-points): 28 s on 4 vCPUs (Intel Xeon).", "Our DFT code, r²SCAN DFPT Γ-point phonons, permittivity and Born charges with their ground state (18 atoms, 36 k-points, further k-points of its own for the field's response): 93 s on 16 vCPUs (Intel Xeon).", "Our DFT code, r²SCAN DFPT Γ-point phonons with their ground state (18 atoms, 120 k-points): 92 s on 16 vCPUs (AMD EPYC).", "pydefect, finite-size charge corrections, 21 runs: 2 to 4 s each on 4 vCPUs (Intel Xeon), summing to 48 s.", "Its runs, timed or not, include those on the perfect crystal, and any on an element, but not those behind its hull of competing phases."]}}